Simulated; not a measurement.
{"reaction": "[MnO₄]⁻ + H⁺ + e⁻ ⇌ [MnO₃(OH)]⁻", "what": "Reduction of Mn(VII) with only water's ligands, at a net charge of −1, to Mn(VI), with a proton for each electron", "about": "An equilibrium in water at 25 °C and infinite dilution, of the sort that decides what wet etches, cleans and polishes dissolve and keep in solution. A complex here has one central atom, and is given in its lowest form found, with whatever number of bound waters that has. Ions and ligands are crossed to fill series, so many of these species would really precipitate, polymerise or react further, or form too slowly to be seen, and none of that is considered.", "series": ["Reduction of M(VII) with only water's ligands, at a net charge of −1, to M(VI), with a proton for each electron", "Reduction of Mn(VII) with only water's ligands, at a net charge of q, to Mn(VI), with a proton for each electron"], "method": {"solvent": "There are two models of the water, both inside a continuum. The fuller one gives each solute 12 explicit outer waters, beyond any that are bound to its centre. The other has no outer waters. The continuum has no hydrogen bonds, and hydrates small or highly charged ions too weakly, so without outer waters a reaction that neutralises charge is often too favourable by many powers of ten.", "structures": "The learned potential OrbMol-v2, with a cheap continuum and corrections from DFT, searched the number of bound waters, the donors, the protons' places, the shape and the conformation. The lowest forms were then relaxed in B3LYP-D4 by PySCF, in C-PCM water with SMD's radii, with def2-SVP on H to F, def2-TZVP on heavier atoms (less the main groups' f functions), and diffuse functions on N, chalcogens and halogens. They were ranked by their free energy in ωB97M-V, the main method, less 8 kJ/mol for each bound water, which is our estimate of its gain from outer waters. The lowest was given outer waters, as were any close second and any likely form with one or two more bound waters, which may last only among outer ones. The lowest of those was then taken, by that method and the potential's vibrations, or by DFT's own where those were in doubt. It's used in every method. The model with no outer waters uses the form from which that cluster was begun, which needn't be its own lowest. Except under its clusters, a species is described below as it is with no outer waters.", "outer_waters": "The learned potential searched about 250 arrangements of the outer waters on that form, and B3LYP-D4 relaxed the whole of the likeliest cluster in which the solute keeps its protons and ligands. Its vibrations are from one-sided differences of DFT's forces, less the potential's estimate of their anharmonic error. A solute X has the chemical potential of X(H₂O)₁₂, less that of (H₂O)₁₂ at a twelfth of the liquid's concentration. One minimum so stands for the liquid's many arrangements. Bound waters may come off as it relaxes, which leaves more than 12 outer ones, and those further ones are subtracted at water's own chemical potential. The solute's conformation isn't searched again among the waters, so it may keep an inner hydrogen bond that they would really open. A free ligand, or an ion with only water's ligands, usually has the mean of two or three independent searches. Any CCSD(T) value with outer waters is ωB97M-V's, plus what CCSD(T) changes in the reaction without them, in which each proton is for this counted as H₃O⁺ less H₂O. There is none if a species has another form among the waters.", "free_energies": "All methods share the terms for nuclear motion: a rigid rotor with B3LYP-D4's unscaled harmonic vibrations, from differences of its forces, with Grimme's free-rotor entropy for modes under about 100 cm⁻¹. Small imaginary wavenumbers, which waters' nearly free turns often give, count as real. The terms include the spin's multiplicity and the symmetry number, which for a complex and its clusters is that of its donors on the nearest ideal polyhedron, halved if it's chiral and its ligand isn't. A linear complex has the whole molecule's, if that is larger. Other forms, conformers and orbital degeneracy aren't counted. Solutes are at 1 mol/L, and water is the pure liquid.", "stand_ins": "So it searched again, with a closed-shell element standing in for the centre, for the forms and outer waters of [MnO₄]⁻, and for the forms and outer waters of [MnO₃(OH)]⁻. DFT relaxed both results with the real element, and the second was taken if it was clearly lower or a new form.", "energies": "Final energies are single points by PySCF, in the def2-TZVPD basis with density fitting, in SMD's continuum of water at 25 °C, with SMD18's radii for Br and I and at least 2 Å for each metal. Elements past Kr have def2's scalar-relativistic core potentials, and there is no other relativity, no spin–orbit coupling and no counterpoise correction. The second continuum is C-PCM, with 1.2 times the van der Waals radii (1.32 Å for H, and at least 2.4 Å for metals) and no surface tensions. The values in a vacuum are on the same structures. There most ions with two or more negative charges don't bind their last electrons, which only the basis holds in. Open shells are unrestricted. Several fillings of the centre's open shell were tried where its levels lie close.", "water": "With outer waters, a water molecule's chemical potential is the step from (H₂O)₁₂ to (H₂O)₁₃, by the means of about 16 searches of each. Without them, it's that of one molecule in the continuum, at 55.34 mol/L.", "electrons": "The electron is at the standard hydrogen electrode, with H₂ gas at 1 bar calculated in the same method.", "properties": "Charges, spins and Wiberg's bond orders are of ωB97M-V's orbitals in SMD, in intrinsic atomic orbitals that are built on the free atoms' Hartree–Fock orbitals. The frontier levels are that calculation's too, where the lowest empty one is often a diffuse state, and the dipole is about the centre of mass.", "tests": "Of 464 species that were searched again with twice the starts, 13 came out over 14 kJ/mol lower with outer waters, which is 2.5 powers of ten in a constant, and 13 as much higher. The largest fall was 25 kJ/mol. Of 925 searches of outer waters on ions that had several, 1 ended over 25 kJ/mol above their middle one, or the lower of two. Such a stray is left out, but wouldn't be noticed in a complex with a ligand, which nearly always has only one. In 189 reactions with no outer waters, ωB97M-V/def2-QZVPPD was 2.9 kJ/mol from the main method on average (4.2% of their free energies' mean size). In 189 reactions with no outer waters, ωB97M-V by Psi4 was 0.9 kJ/mol from the main method on average (1.3% of their free energies' mean size).", "runs": "The runs below include those on rival forms, whose warnings needn't apply to the forms that are used."}, "doubts": ["Some of these results are doubtful; see the notes after them."], "results": [{"model": "with 12 outer waters", "equation": "[MnO₄]⁻ + H⁺ + e⁻ ⇌ [MnO₃(OH)]⁻", "known_error": "Against 76 potentials that were measured, or follow from measured constants, ωB97M-V's values with 12 outer waters were 0.20 V off on average (34% of their mean size), with a mean error of +0.12. The other methods' average misses were: PBE0-D3(BJ) 0.19, r²SCAN-D4 0.31, CCSD(T) 0.08 (on 12). Between like-charged cases that differ only in the ion or the ligand, the 104 changes were off by 35% of their measured mean size, and 96% of the 83 of 0.2 V or more had the right sign. Within one oxidation state, the 46 changes were off by 14% of their measured mean size, and 100% of the 35 of 0.2 V or more had the right sign. The check of ωB97M-V, whose marks were 0.3 V, 50% and 85%, was passed. For the 6 with this case's charges, the mean error was +0.17, with a standard deviation of 0.39. For the 47 with only water's ligands, the mean error was +0.14, with a standard deviation of 0.27. Too few have this ion to give an error for those.", "scatter": "Independent searches of one solute's outer waters scatter by about 6 kJ/mol, which here is a standard deviation of about 0.05 in the value.", "standard potential against the hydrogen electrode, in V": {"ωB97M-V": 1.74, "PBE0-D3(BJ)": 1.54, "r²SCAN-D4": 0.89}, "agreement": "The 3 methods agree in sign, and span 0.85, or 49% of ωB97M-V's value. They share the structures and the model of the water, whose errors aren't in that spread."}, {"model": "with no outer waters", "equation": "[MnO₄]⁻ + H⁺ + e⁻ ⇌ [MnO₃(OH)]⁻", "known_error": "Against 76 potentials that were measured, or follow from measured constants, ωB97M-V's values with no outer waters were 0.47 V off on average (83% of their mean size), with a mean error of +0.43. The other methods' average misses were: PBE0-D3(BJ) 0.36, r²SCAN-D4 0.27, LC-ωPBE-D3(BJ) 0.44, CCSD(T) 0.29 (on 12). Between like-charged cases that differ only in the ion or the ligand, the 104 changes were off by 29% of their measured mean size, and 99% of the 83 of 0.2 V or more had the right sign. Within one oxidation state, the 46 changes were off by 18% of their measured mean size, and 100% of the 35 of 0.2 V or more had the right sign. The check of ωB97M-V, whose marks were 0.3 V, 50% and 85%, was missed. For the 6 with this case's charges, the mean error was +0.29, with a standard deviation of 0.45. For the 47 with only water's ligands, the mean error was +0.43, with a standard deviation of 0.37. Too few have this ion to give an error for those.", "standard potential against the hydrogen electrode, in V": {"ωB97M-V": 1.69, "PBE0-D3(BJ)": 1.46, "r²SCAN-D4": 0.79, "LC-ωPBE-D3(BJ)": 1.63}, "agreement": "The 4 methods agree in sign, and span 0.90, or 53% of ωB97M-V's value. They share the structures and the model of the water, whose errors aren't in that spread.", "in_another_continuum": {"ωB97M-V in C-PCM": 1.62}}], "change_per_unit_of_pH_V": -0.059, "free_energy's_parts_kJ_per_mol, with H₂ as the reductant": {"ωB97M-V energy in a vacuum": -159.8, "ωB97M-V SMD solvation": -21.8, "B3LYP-D4 nuclear motion, with spin and symmetry": 18.7, "total with no outer waters": -162.8, "ωB97M-V change to the model with outer waters": -5.4, "total with 12 outer waters": -168.3}, "species": [{"species": "[MnO₄]⁻", "spin": "singlet", "coordination_number": 4, "shape": "tetrahedral", "bonds_to_the_centre": [{"donor": "O", "B3LYP-D4_lengths_Å": [1.596, 1.596, 1.596, 1.596], "ωB97M-V_bond_orders": [1.39, 1.39, 1.39, 1.39]}], "ωB97M-V_charges_e": {"Mn": 1.51, "O, on average": -0.63}, "ωB97M-V_levels_eV": {"highest filled": -10.58, "lowest empty": -1.55}, "ωB97M-V_dipole_D": 0.0, "ωB97M-V_SMD_solvation_energy_kJ_per_mol": -238.8, "B3LYP-D4_zero_point_energy_kJ_per_mol": 34.2, "B3LYP-D4_symmetric_stretch_of_the_bonds_to_the_centre_cm⁻¹": 937, "symmetry_number": 12, "searched": {"relaxations by the learned potential": 528, "constitutions ranked by DFT": 8, "forms that DFT began to relax": 6}, "B3LYP-D4_harmonic_wavenumbers_cm⁻¹": "363 364 407 408 408 936 943 943 943", "B3LYP-D4_atoms_Å": "Mn 0.000 0.000 0.000; O 0.831 0.962 -0.966; O 0.962 -0.568 1.140; O -1.193 0.821 0.671; O -0.598 -1.214 -0.846", "its_clusters_with_outer_waters": [{"hydrogen_bonds_given_to_the_outer_waters": 0, "hydrogen_bonds_taken_from_them": 4, "ωB97M-V_charge_on_them_e": -0.14, "B3LYP-D4_bonds_to_the_centre_Å": {"O": [1.587, 1.596, 1.596, 1.601]}, "ωB97M-V_chemical_potential_less_that_with_no_outer_waters_kJ_per_mol": 23.6}, {"hydrogen_bonds_given_to_the_outer_waters": 0, "hydrogen_bonds_taken_from_them": 4, "ωB97M-V_charge_on_them_e": -0.15, "B3LYP-D4_bonds_to_the_centre_Å": {"O": [1.586, 1.597, 1.599, 1.599]}, "ωB97M-V_chemical_potential_less_that_with_no_outer_waters_kJ_per_mol": 20.8}, {"hydrogen_bonds_given_to_the_outer_waters": 0, "hydrogen_bonds_taken_from_them": 4, "ωB97M-V_charge_on_them_e": -0.14, "B3LYP-D4_bonds_to_the_centre_Å": {"O": [1.588, 1.593, 1.598, 1.603]}, "ωB97M-V_chemical_potential_less_that_with_no_outer_waters_kJ_per_mol": 20.5}], "the_first_cluster's_B3LYP-D4_atoms_Å": "Mn 0.000 0.000 0.000; O 1.490 0.519 0.275; O -0.597 -0.611 1.348; O -0.909 1.222 -0.478; O 0.032 -1.116 -1.128; O 0.037 2.919 3.551; H -0.711 2.803 2.906; H -0.380 3.149 4.395; O 3.968 2.910 -2.058; H 4.891 3.181 -1.936; H 3.529 3.096 -1.191; O -1.218 5.355 0.798; H -1.128 5.422 -0.165; H -0.291 5.258 1.140; O 1.469 -1.327 3.214; H 2.184 -1.676 2.624; H 0.713 -1.169 2.617; O 3.615 0.179 -1.636; H 3.782 1.121 -1.875; H 2.785 0.213 -1.123; O 1.217 4.893 1.951; H 1.727 4.313 1.337; H 0.863 4.266 2.621; O 2.635 3.126 0.343; H 3.286 2.806 1.018; H 2.050 2.351 0.229; O 4.209 1.984 2.254; H 3.491 1.715 2.897; H 4.859 2.485 2.770; O 2.224 1.234 3.877; H 1.423 1.787 3.733; H 1.951 0.311 3.650; O 5.024 -0.206 0.739; H 4.772 0.575 1.284; H 4.610 -0.043 -0.141; O -1.924 2.827 1.672; H -1.761 3.729 1.304; H -1.637 2.225 0.959; O 3.485 -2.279 1.618; H 3.113 -2.671 0.814; H 4.050 -1.527 1.297"}, {"species": "[MnO₃(OH)]⁻", "spin": "doublet", "spins_tried": ["doublet"], "ωB97M-V_⟨S²⟩": 0.789, "coordination_number": 4, "shape": "tetrahedral", "bonds_to_the_centre": [{"donor": "O", "B3LYP-D4_lengths_Å": [1.596, 1.596, 1.624], "ωB97M-V_bond_orders": [1.46, 1.46, 1.4]}, {"donor": "OH", "B3LYP-D4_lengths_Å": [1.784], "ωB97M-V_bond_orders": [0.68]}], "ωB97M-V_charges_e": {"Mn": 1.53, "O, on average": -0.7, "OH": -0.43}, "ωB97M-V_spin_on_the_centre": 0.87, "most_positive_proton": {"on": "O", "ωB97M-V_charge_e": 0.41, "B3LYP-D4_bond_length_Å": 0.973}, "ωB97M-V_levels_eV": {"highest filled": -9.672, "lowest empty": -1.579}, "ωB97M-V_dipole_D": 2.39, "ωB97M-V_SMD_solvation_energy_kJ_per_mol": -260.6, "B3LYP-D4_zero_point_energy_kJ_per_mol": 58.7, "symmetry_number": 3, "searched": {"relaxations by the learned potential": 660, "constitutions ranked by DFT": 10, "forms that DFT began to relax": 12}, "B3LYP-D4_harmonic_wavenumbers_cm⁻¹": "214 242 280 321 350 356 650 871 907 930 936 3754", "B3LYP-D4_atoms_Å": "Mn 0.000 0.000 0.000; O 1.124 0.185 1.118; O -0.430 -1.501 -0.332; O -1.307 0.893 0.363; O 0.585 0.756 -1.506; H 0.012 1.499 -1.760", "its_clusters_with_outer_waters": [{"hydrogen_bonds_given_to_the_outer_waters": 1, "hydrogen_bonds_taken_from_them": 6, "ωB97M-V_charge_on_them_e": -0.19, "B3LYP-D4_bonds_to_the_centre_Å": {"O": [1.591, 1.607, 1.63], "OH": [1.749]}, "ωB97M-V_chemical_potential_less_that_with_no_outer_waters_kJ_per_mol": 17.0}, {"hydrogen_bonds_given_to_the_outer_waters": 1, "hydrogen_bonds_taken_from_them": 3, "ωB97M-V_charge_on_them_e": -0.07, "B3LYP-D4_bonds_to_the_centre_Å": {"O": [1.588, 1.594, 1.64], "OH": [1.765]}, "ωB97M-V_chemical_potential_less_that_with_no_outer_waters_kJ_per_mol": 20.8}, {"hydrogen_bonds_given_to_the_outer_waters": 1, "hydrogen_bonds_taken_from_them": 6, "ωB97M-V_charge_on_them_e": -0.16, "B3LYP-D4_bonds_to_the_centre_Å": {"O": [1.593, 1.605, 1.63], "OH": [1.753]}, "ωB97M-V_chemical_potential_less_that_with_no_outer_waters_kJ_per_mol": 10.8}], "the_first_cluster's_B3LYP-D4_atoms_Å": "Mn 0.000 0.000 0.000; O 1.137 -0.375 1.049; O -0.862 -1.236 -0.561; O -0.999 1.124 0.629; O 0.746 0.800 -1.365; H 0.484 1.775 -1.469; O 1.259 4.495 0.482; H 0.734 4.064 1.197; H 2.140 4.057 0.514; O 0.302 3.337 -1.764; H -0.639 3.595 -1.940; H 0.591 3.816 -0.940; O -2.317 3.847 -2.296; H -2.677 4.645 -1.881; H -2.725 3.088 -1.799; O 0.213 -3.831 -0.176; H -0.281 -4.393 -0.791; H -0.162 -2.936 -0.310; O 5.261 -0.316 -2.661; H 4.828 -0.822 -3.364; H 4.572 0.319 -2.350; O 2.416 3.371 -3.499; H 2.845 4.240 -3.476; H 1.604 3.470 -2.942; O -2.860 -0.606 -2.445; H -2.422 -0.407 -3.286; H -2.134 -0.889 -1.847; O 3.404 1.502 -1.727; H 2.537 1.081 -1.532; H 3.176 2.173 -2.418; O -0.288 3.150 2.349; H -1.110 3.625 2.545; H -0.563 2.399 1.774; O -3.254 1.701 -0.924; H -3.212 0.927 -1.532; H -2.498 1.546 -0.316; O 3.650 3.079 0.481; H 3.638 2.510 -0.333; H 4.526 3.491 0.506; O 2.800 1.406 2.559; H 3.143 2.009 1.863; H 2.197 0.809 2.076"}], "notes_on_the_results": {"doubts": ["[MnO₃(OH)]⁻: In a cluster with outer waters: Its relaxation didn't converge, and ended with a largest force of 0.154 eV/Å."]}, "run_times": ["a search by a learned potential (OrbMol-v2, with a cheap continuum), with single points by B3LYP-D4 in C-PCM water in PySCF, 3 runs (3 to 9 atoms): 18 to 122 s each on 8 vCPUs (AMD EPYC).", "relaxation of the likeliest forms by B3LYP-D4 in C-PCM water, in PySCF, 6 runs (3 to 6 atoms): 17 to 251 s each on 4 vCPUs (AMD EPYC, Intel Xeon).", "a search by a learned potential (OrbMol-v2, with a cheap continuum), with single points and forces by B3LYP-D4 in C-PCM water in PySCF, 3 runs (8 to 9 atoms): 76 to 96 s each on 8 vCPUs (AMD EPYC, Intel Xeon).", "a search by a learned potential (OrbMol-v2, with a cheap continuum and a closed-shell stand-in for the centre), with single points and forces by B3LYP-D4 in C-PCM water in PySCF, 4 runs (8 to 9 atoms): 58 to 97 s each on 8 vCPUs (AMD EPYC, Intel Xeon).", "vibrations by B3LYP-D4 in C-PCM water, in PySCF, 4 runs (2 to 6 atoms): 5 to 63 s each on 4 vCPUs (AMD EPYC, Intel Xeon).", "def2-TZVPD single points in PySCF, in four functionals in SMD water, and in ωB97M-V also in C-PCM and a vacuum, 4 runs (2 to 6 atoms): 5 to 339 s each on 4 vCPUs (AMD EPYC, Intel Xeon).", "a search of outer waters by a learned potential (OrbMol-v2, with a cheap continuum), 6 runs (41 to 42 atoms): 687 to 805 s each on 32 vCPUs (AMD EPYC).", "relaxation with outer waters by B3LYP-D4 in C-PCM water, in PySCF, 12 runs (41 to 42 atoms): 792 to 4,090 s each on 16 vCPUs (AMD EPYC, Intel Xeon).", "a search of outer waters by a learned potential (OrbMol-v2, with a cheap continuum), with a closed-shell stand-in for the centre, 6 runs (41 to 42 atoms): 744 to 987 s each on 32 vCPUs (AMD EPYC).", "vibrations with outer waters by B3LYP-D4 in C-PCM water, in PySCF, 9 runs (41 to 42 atoms): 1,224 to 1,860 s each on 32 vCPUs (AMD EPYC, Intel Xeon).", "def2-TZVPD single points in PySCF, in three functionals in SMD water, 6 runs (41 to 42 atoms): 855 to 1,786 s each on 16 vCPUs (AMD EPYC, Intel Xeon).", "relaxation by B3LYP-D4 in C-PCM water, in PySCF (2 atoms): 17 s on 4 vCPUs (AMD EPYC)."]}